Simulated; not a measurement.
{"formula": "Ca2MgPt2Al3", "space_group": "Cm", "property": "plasma frequency and Fermi velocity", "method": {"name": "r²SCAN", "program": "The DFT code and BoltzTraP2 26.3.1", "known_error": "In our tests on 28 metals, its plasma frequencies missed the measured ones by 13% in the median and were mostly too high, most of all in the magnets Fe and FeSn, at 1.7 and 2.6 times the measured."}, "notes": ["BoltzTraP2 interpolated the bands from 2576 irreducible k-points. The sums over the Fermi surface are at 300 K, without spin–orbit coupling. The plasma frequency is Drude's, unscreened. All electrons are taken to have one mean free path λ, which isn't calculated. Correlations that make electrons heavier are left out."], "structure": {"cell": {"a": 10.479, "b": 4.248, "c": 7.394, "beta": 89.81}, "sites": [["Ca", "2a", 0, 0, 0], ["Ca", "2a", 0.117, 0, 0.5163], ["Mg", "2a", 0.4027, 0, 0.3184], ["Pt", "2a", 0.2722, 0, 0.0086], ["Pt", "2a", 0.8353, 0, 0.5256], ["Al", "2a", 0.389, 0, 0.7083], ["Al", "2a", 0.7215, 0, 0.8278], ["Al", "2a", 0.7265, 0, 0.2072]], "relaxed_in": "r²SCAN", "starting_structure": "a calculated one from the Open Quantum Materials Database"}, "values": {"plasma_frequency_eV": 4.16, "rms_fermi_velocity_1e5_m_per_s": 5.57, "resistivity_times_mean_free_path_1e-16_ohm_m2": 16.9, "lowest_plasma_frequency_eV": 3.1, "highest_plasma_frequency_eV": 4.9, "resistivity_times_mean_free_path_along_best_axis_1e-16_ohm_m2": 12.3, "resistivity_times_mean_free_path_along_worst_axis_1e-16_ohm_m2": 28.2}, "ground_state": {"method": "r²SCAN", "program": "dft", "energy_above_hull_meV_per_atom": 7, "magnetic_order": "none"}, "notes_on_the_results": {"notes": ["The plasma frequency is 4.90 eV along b, 4.29 at 6° from c and 3.10 at 6° from the normal to the bc plane, with a root mean square of 4.16. On their own k-mesh, these sums have 0.44 states per eV and atom at the Fermi level.", "The resistivity times λ is 12.3 × 10⁻¹⁶ Ω m² along b, 16.4 at 5° from c and 28.2 at 5° from the normal to the bc plane, with a harmonic mean of 16.9."]}, "run_times": {"this_property": ["r²SCAN single point with band energies, 8 runs (8 atoms, 288 k-points): from 10 s (bands at 148 k-points) to 29 s (bands at 1,288 k-points) on 16 vCPUs (AMD EPYC), summing to 2.5 min.", "BoltzTraP2, band interpolation and Boltzmann transport, 4 runs (8 atoms, 5 bands): from 4 s (148 irreducible k-points) to 36 s (2,576 irreducible k-points) on 4 vCPUs (AMD EPYC), summing to 56 s.", "Together these used 43 vCPU-minutes."]}}